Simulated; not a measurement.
{"formula": "Mg(NH3)2Cl2", "space_group": "Imma", "property": "lattice thermal conductivity", "of": {"temperature_K": 300}, "method": {"name": "the phonons' Boltzmann equation with three-phonon, four-phonon and isotope scattering, and wave-like tunnelling between branches, on forces from r²SCAN+rVV10", "program": "The DFT code, phono3py 4.13 and FourPhonon 1.3, with our own scripts for the force constants", "known_error": "In our tests near 300 K, some in PBEsol, crystals that were too anharmonic for this method or had imaginary modes came out at 0.3 to 4 times the measured value."}, "notes": ["The crystal is taken as perfectly ordered, and any mixing of its elements on one kind of site, as in a solid solution, would usually lower the conductivity, and greatly if their masses differ widely.", "An element's sites are numbered in the order in which the structure lists them.", "Wavevectors q are in the reciprocal axes of the conventional cell.", "The remaining notes are on the crystal's structure and ground state.", "The gap in r²SCAN+rVV10 is typically 20 to 30% too narrow, by our tests."], "caution": "Some of these results are doubtful; see the notes after them.", "structure": {"cell": {"a": 7.427, "b": 8.054, "c": 8.089}, "sites": [["Mg", "4e", 0, 0.25, 0.2452], ["N", "8h", 0, 0.0158, 0.7642], ["H", "8h", 0, 0.0728, 0.6518], ["H", "16j", 0.1083, 0.0618, 0.8267], ["Cl", "8i", 0.2423, 0.25, 0.4657]], "relaxed_in": "r²SCAN+rVV10", "starting_structure": "a calculated one from the Materials Project"}, "values": {"conductivity_W_per_m_K": null}, "ground_state": {"method": "r²SCAN+rVV10", "program": "dft", "energy_above_hull_meV_per_atom": 0, "magnetic_order": "none"}, "notes_on_the_results": {"notes": ["The conductivity isn't settled, since the calculation gives its phonons a mean width of 96.2% of their frequencies, counting none as over 100%, which is too wide for the method, whose limit is 8%. That width may be the method's error, since the crystal has stiff bonds, with phonons up to 3525 cm⁻¹, and where such bonds swing, as in a molecular ion, this method can overstate four-phonon scattering. Without four-phonon scattering, whose calculated rates are unsure once they are so high, the mean width would be 6.1%. The fitted force constants give no imaginary phonon.", "The mesh of phonons is too coarse for it. Much of the heat would pass by tunnelling between modes, which this method overestimates in a crystal of weakly bound layers, chains or molecules. The solution itself came to 1.48 W/(m K), as a mean over directions. That and the figures below may be far off, and count as no values. In our tests, crystals that were too anharmonic mostly came out at 0.4 to 0.9 times their measured conductivities, but CuI at 4 times. The force constants were fitted to the forces in 64 randomly displaced supercells, with Born charges found by perturbation theory with r²SCAN.", "By direction, the solution came to 1.72 W/(m K) along a, 0.62 along b and 2.10 along c. The lowest isn't settled, since much of it is tunnelling between modes, which this method overestimates across weakly bound layers or chains. The middle principal value, 1.72, may be too high, since 100% of it is tunnelling between modes, which this method overestimates across weakly bound chains or molecules.", "The heat capacity is 2.07 MJ/(m³ K). In displacements as large as classical thermal motion's, the cubic forces are 17% of the harmonic ones. The strongest bonds set that figure, which says little of a loosely held atom. Over all the modes, most of which carry little heat, the phonons' widths are on average 96.2% of their frequencies, and would be 6.1% without four-phonon scattering. Four-phonon collisions make 93% of the scattering of those that carry the heat.", "Half of the heat is carried by phonons below 36 cm⁻¹, and nine tenths below 336, in a spectrum that reaches 3525 and whose widest gap runs from 1699 to 3403. Half is carried by free paths of over 0.09 nm, in modes that hold 0.24% of the heat capacity. Half is carried by phonons that are faster than 3.0 km/s, and half by those that live longer than 0.05 ps. These medians follow whichever modes still carry the heat, so more scattering can raise them.", "By frequency, in steps of 50 cm⁻¹ from zero, the shares of the heat are 61, 14, 0, 2, 4, 6, 7, 0, 0 and 2%, with 4% above 500. By branch, counted from the lowest at each wavevector, the first 6 carry 14, 12, 48, 0, 0 and 0%, and the other 60 together 25%.", "These are the 8 modes with the largest shares of the heat on this mesh of 250 wavevectors, each with its number of equivalent wavevectors, its frequency, speed and lifetime, and their joint share: branch 3 at q = (0, 0, 1/5), ×2, 36 cm⁻¹, 4.2 km/s, 0.34 ps, 40.1%; branch 3 at q = (0, 1/5, 1/5), ×4, 56 cm⁻¹, 4.4 km/s, 0.02 ps, 4.3%; branch 1 at q = (1/5, 1/5, 0), ×4, 34 cm⁻¹, 2.7 km/s, 0.05 ps, 4.2%; branch 2 at q = (0, 2/5, 0), ×2, 49 cm⁻¹, 2.9 km/s, 0.05 ps, 2.3%; branch 1 at q = (0, 1/5, 1/5), ×4, 23 cm⁻¹, 1.9 km/s, 0.05 ps, 2.1%; branch 2 at q = (1/5, 0, 2/5), ×4, 51 cm⁻¹, 2.5 km/s, 0.03 ps, 1.5%; branch 1 at q = (0, 1/5, 0), ×2, 20 cm⁻¹, 2.5 km/s, 0.03 ps, 1.3%; branch 3 at q = (1/5, 0, 1/5), ×4, 62 cm⁻¹, 4.8 km/s, 0.00 ps, 1.3%. The modes nearest Γ also stand for the longer waves that the mesh misses, so their shares, and those of the lowest frequencies, depend on the mesh. The four-phonon rates are sampled at random, so the lifetime and share of a mode that is scattered mostly that way can be far off.", "It would be 72% higher without four-phonon scattering, the same with one isotope of each element, and the same by relaxation times, which treat every collision as resisting the flow. Tunnelling between modes gives 100% of it, or 1.5 W/(m K), which is left out of the shares of the heat above. In grains of 100 nm, whose walls scatter every phonon, it is 1.48 W/(m K), or 100% as much. Of the heat in those grains, tunnelling aside, half is carried below 36 cm⁻¹ and nine tenths below 336, and the lowest three branches carry 74%. Tunnelling isn't calculated again for the mean values without four-phonon scattering, with one isotope of each element and in grains, but is held at 1.5 W/(m K).", "By the fitted force constants, the lowest optical mode at Γ is 75 cm⁻¹, with 71% of its kinetic energy on Cl and 24% on N; and the lowest mode of the waves that double the cell, at the zone-boundary point q = (0, 0, 1), is 40 cm⁻¹, with 77% of its kinetic energy on H (40% on H2 and 37% on H1) and 14% on Cl.", "At 300 K its phonons are strongly damped. Heat then also shifts their frequencies, which is left out, and can change the value by a third or more. The widths and the four-phonon share may be too high, and the conductivity too low, since the crystal has stiff bonds, with phonons up to 3525 cm⁻¹, and where such bonds swing, as in a molecular ion, this method can overstate four-phonon scattering. Hydrogen's zero-point motion is large, and its effect on the force constants is left out. In our test, r²SCAN gave LiH 1.5 times its measured conductivity, and NaH 3 times a pressed pellet's.", "In its harmonic spectrum, by frozen waves, a mode at Γ or on the zone's boundary is too soft, beside the calculation's noise, to be sure of its frequency or that it's real.", "The remaining notes are on the crystal's structure and ground state.", "Learned potentials relaxed some other structures of this formula and put them higher, and DFT didn't calculate them, so one may still be lower."]}, "run_times": {"this_property": ["Drawing of randomly displaced supercells: 2 s on 4 vCPUs (AMD EPYC).", "r²SCAN+rVV10 single point, 68 runs: from 5 s (88 atoms, 2 k-points) to 19 s (110 atoms, 9 k-points) on 16 vCPUs, summing to 10 min.", "r²SCAN DFPT permittivity and Born charges with their ground state (22 atoms, 45 k-points, further k-points of its own for the field's response): 10 s on 16 vCPUs (AMD EPYC).", "phono3py and FourPhonon, phonon Boltzmann transport with three-phonon scattering and randomly sampled four-phonon processes, after a fit of force constants to given forces (22 atoms, 250 three-phonon q-points): 5.8 min on 16 vCPUs (Intel Xeon).", "Together these used 4.3 vCPU-hours."]}}